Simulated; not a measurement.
{"formula": "ScMnRuSi2", "space_group": "I-4m2", "property": "Mössbauer parameters", "of": {"nucleus": "99Ru"}, "method": {"name": "r²SCAN", "program": "dft", "known_error": "In our tests its isomer shifts missed 11 measured ones by 0.06 mm/s on average, of a range of 1.9."}, "notes": ["The parameters are for atoms at rest. Velocities are for the γ ray of 89.4 keV. The coupling is eQVzz, for the excited level's tabulated quadrupole moment Q of +231 mb (Stone, IAEA, INDC(NDS)-0833, 2021).", "The hyperfine field rests on the calculated magnetic order, leaves out its orbital and dipolar parts, which can be as large, and isn't given as a value. In our tests on two oxides, with parallel spins, it was 0.9 and 2.9 times the measured one.", "The isomer shift is against Ru metal, from the density at the nucleus by a straight line that is fitted to the measured shifts of 11 sites. Four of those are complex ions, which we calculated in salts of our own choice. We haven't compared this nucleus's calculated couplings with measured ones.", "The gradients are those of the magnetic state, whose order, uneven filling of the orbitals or slight distortion can give a site a gradient or an asymmetry that the structure's symmetry forbids.", "The remaining notes are on the crystal's structure and ground state.", "r²SCAN can give a metal moments that are too large, or that the real one lacks, and can choose the wrong order."], "values": {"sites": {"Ru": {"isomer_shift_mm_per_s": -0.22, "quadrupole_coupling_mm_per_s": 0.31, "Vzz_1e21_V_per_m2": 3.96, "asymmetry": 0, "Vzz_axis": "along c", "contact_hyperfine_field_T": null}}}, "structure": {"cell": {"a": 3.88, "c": 10.178}, "sites": [["Sc", "2a", 0, 0, 0], ["Mn", "2c", 0, 0.5, 0.25], ["Ru", "2d", 0, 0.5, 0.75], ["Si", "4e", 0, 0, 0.3848]], "relaxed_in": "r²SCAN", "starting_structure": "a calculated one from the Alexandria database"}, "ground_state": {"method": "r²SCAN", "program": "dft", "energy_above_hull_meV_per_atom": 18, "magnetic_order": "ferromagnetic"}, "notes_on_the_results": {"notes": ["At Ru the calculation gives a contact hyperfine field of −21.4 T, counted as positive along the crystal's net spin moment.", "By Löwdin's projections, Ru's d orbitals hold 7.56 electrons, and dxy + dx²−y² − (dxz + dyz)/2 − dz² is −0.01, with z along the axis of Vzz. These counts move charge from anions to cations, so they compare only between sites with like neighbours, and to about 0.03 electron. A positive imbalance makes Vzz more positive, but uneven p orbitals, which aren't counted, often outweigh it."]}, "run_times": {"this_property": ["r²SCAN single point with electric field gradients, 2 runs (5 atoms, spin-polarised): 26 s (3,087 k-points) and 45 s (5,400 k-points) on 16 vCPUs (AMD EPYC).", "r²SCAN single point (5 atoms, 1,125 k-points, spin-polarised): 61 s on 4 vCPUs (AMD EPYC).", "Together these used 23 vCPU-minutes."]}}